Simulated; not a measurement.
{"formula": "Bi2Sn2O7", "space_group": "Fd-3m", "property": "large polarons", "method": {"name": "r²SCAN, by Fröhlich's model and Feynman's solution of it, from the band masses, the Born charges and the vibrations at Γ", "program": "dft", "known_error": "In our tests on six simple semiconductors and halides, the electrons' coupling lay within 20% of the value that follows from measurements in five (listed by Devreese, arXiv:cond-mat/0004497) and was half of it in CuCl (whose measured phonon we took from memory), and holes, edges of d or f bands and compounds of Pb, Bi or Po weren't tested."}, "notes": ["Spin–orbit coupling is left out. Where the edge is made of the p, d or f levels of Bi or Sn, it can change a mass severalfold, and the other values change with the mass.", "Masses are in electron masses, at the polar phonons' energy from each band edge, and α is the Fröhlich coupling. The model leaves out short-range forces, which can trap a carrier whatever its α.", "The remaining notes are on the crystal's structure and ground state.", "A real form can lie above another if it is made at high pressure or temperature. DFT can also misrank two forms, as r²SCAN puts rutile above anatase, and hcp Co above bcc.", "With spin–orbit coupling a gap in r²SCAN is usually too narrow, so it needn't be nearer the real one than the gap without."], "caution": "Some of these results are doubtful; see the notes after them.", "structure": {"origin_choice": 2, "cell": {"a": 10.625}, "sites": [["Bi", "16c", 0, 0, 0], ["Sn", "16d", 0.5, 0.5, 0.5], ["O", "8a", 0.125, 0.125, 0.125], ["O", "48f", 0.4191, 0.125, 0.125]], "relaxed_in": "r²SCAN", "starting_structure": "a calculated one from the Materials Project"}, "values": {"electron_frohlich_coupling": null, "electron_polaron_binding_meV": null, "electron_polaron_mass_m_e": null, "hole_frohlich_coupling": null, "hole_polaron_binding_meV": null, "hole_polaron_mass_m_e": null, "mean_longitudinal_polar_phonon_meV": null}, "ground_state": {"method": "r²SCAN", "program": "dft", "energy_above_hull_meV_per_atom": 22, "magnetic_order": "none"}, "notes_on_the_results": {"notes": ["A vibration at Γ is imaginary, at 77i cm⁻¹, so the crystal would distort. That vibration's kinetic energy is 92% Bi.", "ε∞ is 5.40. What follows is for the undistorted crystal, and leaves out any vibration that stays imaginary with the long wave's own field. By the others, 1/ε∞ − 1/ε₀, as a mean over directions, is 0.242, which is over 1/ε∞, as it can be only in an unstable crystal. The longitudinal polar modes that screen most lie between 4 and 80 meV. One mean stands for them only roughly. Of all this, only ε∞ counts as a value.", "Electrons, at Γ: the conductivity mass is 0.40, and α uses ⟨√m⟩² = 0.40. Summed over the polar modes, α is 4.58, and with a mean phonon of 22 meV the length √(ħ/2mω) is 20.8 Å. The polaron is bound by 109 meV, and its mass is 1.3. None of these numbers for the electrons counts as a value, since the crystal would distort.", "Holes, at X: the conductivity mass is 3.2, and α uses ⟨√m⟩² = 5.4, over 2 bands. Summed over the polar modes, α is 16.89, and with a mean phonon of 22 meV the length √(ħ/2mω) is 5.6 Å. The polaron is bound by 737 meV, and its mass is 16000. With the band's anisotropy, the coupling is taken to add to the polaron's mass as α = 22.87 would in a round band. The bands' mixing, which is left out, would make the polaron heavier. By direction and band, the masses run from about 1.4 to 30 or more, so one mass stands for them only roughly. The polaron's binding and mass are unsure, since so strongly coupled a carrier may well trap itself and hop, which a large polaron's model doesn't describe. None of these numbers for the holes counts as a value, since the crystal would distort.", "The remaining notes are on the crystal's structure and ground state.", "The crystal lies 22 meV per atom above another structure of this formula, one from OQMD in space group Cc.", "Without spin–orbit coupling, a wide gap in r²SCAN of an oxide of Bi is typically within about 10% of the measured edge of absorption."]}, "run_times": {"this_property": ["r²SCAN DFPT Γ-point phonons, permittivity and Born charges with their ground state (22 atoms, 3×3×3 k-mesh, 4×4×4 k-mesh for the field's response in a reduced basis): 4.3 min on 16 vCPUs (Intel Xeon).", "r²SCAN single point with band energies, 2 runs (22 atoms, 3×3×3 k-mesh): 10 s (bands at 56 k-points) and 12 s (bands at 49 k-points) on 16 vCPUs (Intel Xeon).", "Together these used 75 vCPU-minutes."]}}